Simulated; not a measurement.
{"series": "Hf on Zn's site in different crystals, at a charge of +2, as a scatterer of heat", "what_changes": "the host, in order of its own conductivity", "about": "These values are gathered from the members' own records, and the series may have further members that aren't given here. A pair of members is compared in the methods that have both. The methods disagree on it if two put it in opposite orders, each by more than any stated margin, and it's otherwise too close to tell if one is within that margin. Signs are counted likewise. A percentage is null where the mean size is within the margin. Agreement between methods doesn't show that they're right.", "quantities": [{"quantity": "the thermal resistivity that 1e20 defects per cm³ add at 300 K, in m K/kW", "methods_and_checks": ["Each value is from VASP's force constants in that method, our T-matrix for one defect, and phono3py's Boltzmann equation, with our own sum over the three lowest branches. HSE06 and PBEsol take part of their force constants from r²SCAN, so the three aren't independent. Scattering by free carriers is left out, and for dopants that give them the measured added resistivity is typically four times r²SCAN's. For other impurities r²SCAN's is typically off by a factor of 1.6, either way. Both missed our pass mark of 1.5. Defects nearly always lower the conductivity, so the tally of signs says little here."], "members": [{"member": "ordered InGaZnO4", "r²SCAN": 10.5, "HSE06": 10.2, "PBEsol": 10.7}, {"member": "ZnO", "r²SCAN": 20.8, "HSE06": 18.9, "PBEsol": 20.5}], "agreement": {"all methods": {"on_each_member's_sign": {"agree": 2, "disagree": 0}, "on_each_pair's_order": {"agree": 1, "disagree": 0}}, "HSE06 against r²SCAN": {"on_each_member's_sign": {"agree": 2, "disagree": 0}, "on_each_pair's_order": {"agree": 1, "disagree": 0}, "mean_difference": -1.1, "mean_absolute_difference_as_percent_of_the_mean_size": 7.0, "mean_absolute_difference_in_changes_between_members_as_percent_of_their_mean_size": 15.5}, "PBEsol against r²SCAN": {"on_each_member's_sign": {"agree": 2, "disagree": 0}, "on_each_pair's_order": {"agree": 1, "disagree": 0}, "mean_difference": -0.05, "mean_absolute_difference_as_percent_of_the_mean_size": 1.6, "mean_absolute_difference_in_changes_between_members_as_percent_of_their_mean_size": 4.9}}}, {"quantity": "the fall in the conductivity, as a mean over directions, at 300 K with 1e20 defects per cm³, in per cent", "methods_and_checks": ["Each value is from VASP's force constants in that method, our T-matrix for one defect, and phono3py's Boltzmann equation, with our own sum over the three lowest branches. HSE06 and PBEsol take part of their force constants from r²SCAN, so the three aren't independent. Scattering by free carriers is left out, and for dopants that give them the measured added resistivity is typically four times r²SCAN's. For other impurities r²SCAN's is typically off by a factor of 1.6, either way. Both missed our pass mark of 1.5. Defects nearly always lower the conductivity, so the tally of signs says little here."], "members": [{"member": "ordered InGaZnO4", "r²SCAN": 20.5, "HSE06": 20.7, "PBEsol": 20.0}, {"member": "ZnO", "r²SCAN": 48.7, "HSE06": 49.3, "PBEsol": 47.3}], "agreement": {"margin": 1.0, "all methods": {"on_each_member's_sign": {"agree": 2, "disagree": 0}, "on_each_pair's_order": {"agree": 1, "disagree": 0}}, "HSE06 against r²SCAN": {"on_each_member's_sign": {"agree": 2, "disagree": 0}, "on_each_pair's_order": {"agree": 1, "disagree": 0}, "mean_difference": 0.4, "mean_absolute_difference_as_percent_of_the_mean_size": 1.2, "mean_absolute_difference_in_changes_between_members_as_percent_of_their_mean_size": 1.4}, "PBEsol against r²SCAN": {"on_each_member's_sign": {"agree": 2, "disagree": 0}, "on_each_pair's_order": {"agree": 1, "disagree": 0}, "mean_difference": -0.95, "mean_absolute_difference_as_percent_of_the_mean_size": 2.7, "mean_absolute_difference_in_changes_between_members_as_percent_of_their_mean_size": 3.2}}}, {"quantity": "the guest's mean stiffness against being moved alone, as a change in per cent from that of the atom that it replaces", "methods_and_checks": ["Each value is from VASP's force constants in that method, our T-matrix for one defect, and phono3py's Boltzmann equation, with our own sum over the three lowest branches. HSE06 and PBEsol take part of their force constants from r²SCAN, so the three aren't independent. Scattering by free carriers is left out, and for dopants that give them the measured added resistivity is typically four times r²SCAN's. For other impurities r²SCAN's is typically off by a factor of 1.6, either way. Both missed our pass mark of 1.5."], "members": [{"member": "ordered InGaZnO4", "r²SCAN": 198.0, "HSE06": 201.0, "PBEsol": 199.0}, {"member": "ZnO", "r²SCAN": 185.0, "HSE06": 197.0, "PBEsol": 189.0}], "agreement": {"margin": 2.0, "all methods": {"on_each_member's_sign": {"agree": 2, "disagree": 0}, "on_each_pair's_order": {"agree": 1, "disagree": 0}}, "HSE06 against r²SCAN": {"on_each_member's_sign": {"agree": 2, "disagree": 0}, "on_each_pair's_order": {"agree": 1, "disagree": 0}, "mean_difference": 7.5, "mean_absolute_difference_as_percent_of_the_mean_size": 3.9, "mean_absolute_difference_in_changes_between_members_as_percent_of_their_mean_size": 69.2}, "PBEsol against r²SCAN": {"on_each_member's_sign": {"agree": 2, "disagree": 0}, "on_each_pair's_order": {"agree": 1, "disagree": 0}, "mean_difference": 2.5, "mean_absolute_difference_as_percent_of_the_mean_size": 1.3, "mean_absolute_difference_in_changes_between_members_as_percent_of_their_mean_size": 23.1}}}]}